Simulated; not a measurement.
{"formula": "GeSiO4", "space_group": "I-4", "property": "second-order optical susceptibility", "method": {"name": "r²SCAN perturbation theory to third order, for the electrons at low frequency with the ions held", "program": "The DFT code, with our own scripts for the figures over directions", "known_error": "In our tests on 17 crystals with gaps over 1.5 eV in r²SCAN, a main entry was typically 15% from the one measured with infrared light and at worst 3 times it, in NaNO₂, and small entries were far rougher."}, "notes": ["The response has local fields but no excitons, and keeps r²SCAN's own gap, which is about 5.6 eV on its k-mesh, though a mesh can miss the band edges.", "d is half of χ⁽²⁾, in Voigt's notation with x, y and z along a, b and c. Symmetry, and Kleinman's at low frequency, gives the entries that aren't listed, and all change sign in the inverted crystal.", "A powder's d is Kurtz and Perry's root mean square over orientations, which ignores phase matching. The largest d is a size, without its sign.", "Miller's ratio is the powder's d over the cube of the mean linear susceptibility.", "The remaining notes are on the crystal's structure and ground state.", "The gap in r²SCAN is typically 20 to 30% too narrow, by our tests."], "values": {"powder_d_pm_per_V": 1.06, "largest_d_with_pump_and_harmonic_polarised_alike_pm_per_V": 1.46, "light_polarised_for_that_d": "at θ = 55° from z and φ = −32° from x", "d_pm_per_V": {"d14": 1.14, "d31": -0.54}, "refractive_indices_for_light_polarised": {"across c": 1.537, "along c": 1.546}, "miller_ratio_pm_per_V": 0.412}, "structure": {"cell": {"a": 4.965, "c": 7.439}, "sites": [["Ge", "2a", 0, 0, 0], ["Si", "2c", 0, 0.5, 0.25], ["O", "8g", 0.1288, 0.2606, 0.1294]], "relaxed_in": "r²SCAN", "starting_structure": "a calculated one from the Alexandria database"}, "ground_state": {"method": "r²SCAN", "program": "dft", "energy_above_hull_meV_per_atom": 50, "magnetic_order": "none"}, "run_times": {"this_property": ["r²SCAN DFPT Raman tensors and χ⁽²⁾ with their ground state (6 atoms, 4×4×4 k-mesh, further k-points of its own for the field's response): 12 s on 16 vCPUs (AMD EPYC)."]}}